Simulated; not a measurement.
{"formula": "Tl3Y3HfTe8", "space_group": "R-3m", "property": "relaxed structure and formation energy", "method": {"name": "r²SCAN+rVV10", "program": "our DFT code"}, "notes": ["A learned potential took the relaxation's first steps, and DFT finished it. No distortion of lower symmetry was looked for, except any that an order of spins or orbitals brings, so the crystal may be unstable against one.", "The values with spin–orbit coupling rest on a further run, with no atom moved. All the others leave it out. In our tests on six compounds, our DFT code and VASP differed by 0.01 eV per atom on average in the coupling's effect on the formation energy.", "The hull is built from a list of measured and predicted phases of these elements, in the same method. Most of those were relaxed by a learned potential and then loosely by DFT, which in a few left the potential's cell as it was.", "In our tests the cohesive energies of 22 transition metals missed by 0.4 eV per atom on average, and a compound carries its elements' errors in proportion.", "Without spin–orbit coupling, which lowers free atoms of Tl, Pb, Bi and Po, the cohesive energy is too high.", "A label such as Te1 counts that element's sites, in the structure's order.", "Our list of phases has no other structure of this formula, so none was compared.", "Its two gaps alone don't show whether spin–orbit coupling has inverted the bands.", "With spin–orbit coupling a gap in r²SCAN+rVV10 is usually too narrow, unless the bands are inverted, so it needn't be nearer the real one than the gap without."], "caution": "Some of these results are doubtful; see the notes after them.", "structure": {"cell": {"a": 8.647, "c": 24.462}, "sites": [["Tl", "9d", 0.5, 0, 0.5], ["Y", "9e", 0.5, 0, 0], ["Hf", "3a", 0, 0, 0], ["Te", "6c", 0, 0, 0.261], ["Te", "18h", 0.1591, 0.8409, 0.0698]], "relaxed_in": "r²SCAN+rVV10", "before_relaxation": {"source": "a calculated one from the Alexandria database", "space_group": "R-3m", "cell": {"a": 8.711, "c": 24.894}, "sites": [["Tl", "9d", 0.5, 0, 0.5], ["Y", "9e", 0.5, 0, 0], ["Hf", "3a", 0, 0, 0], ["Te", "6c", 0, 0, 0.2617], ["Te", "18h", 0.1586, 0.8414, 0.0688]]}}, "values": {"formation_energy_eV_per_atom": -1.165, "energy_above_hull_meV_per_atom": 26, "cohesive_energy_eV_per_atom": 4.29, "band_gap_eV": 0.42, "gap_is_direct": true, "least_direct_gap_eV": 0.42, "density_g_per_cm3": 6.54, "volume_Å3_per_atom": 35.2, "magnetic_order": "none", "formation_energy_with_spin_orbit_eV_per_atom": -1.131, "band_gap_with_spin_orbit_eV": 0.28, "least_direct_gap_with_spin_orbit_eV": 0.28, "dimensions_of_bonding": 3, "is_polar": false, "nearest_neighbours_Å": {"Hf–Te": 2.93, "Y–Te": 3.06, "Tl–Te": 3.4}, "neighbours": {"Tl": "6 Te at 3.40 Å [TlTe₆ octahedron, angles 75 to 105°]", "Y": "6 Te (2 at 3.06 and 4 at 3.07 Å) [YTe₆ octahedron, angles 85 to 95°]", "Hf": "6 Te at 2.93 Å [HfTe₆ octahedron]", "Te1": "3 Y at 3.06 Å and 3 Tl at 3.40 Å", "Te2": "1 Hf at 2.93 Å, 2 Y at 3.07 Å and 2 Tl at 3.40 Å"}, "lowest_mixture_of_other_formulas": [{"formula": "TlYTe2", "space_group": "R-3m", "share_of_atoms": 0.8, "formation_energy_eV_per_atom": -1.244, "structure_is_from": "the Materials Project"}, {"formula": "HfTe2", "space_group": "P-3m1", "share_of_atoms": 0.2, "formation_energy_eV_per_atom": -0.981, "structure_is_from": "the Materials Project"}], "energy_above_that_mixture_meV_per_atom": 26}, "notes_on_the_results": {"notes": ["With a gap as narrow as this crystal's, r²SCAN+rVV10 can put the wrong valley lowest, as it does in Ge.", "Through its 6 Te, Tl shares edges with 4 Tl, 4 Y and 2 Hf, and corners with 6 Y. Through its 6 Te, Y shares edges with 4 Tl, 4 Y and 2 Hf, and corners with 6 Tl. Through its 6 Te, Hf shares edges with 6 Tl and 6 Y.", "The formation energy is relative to hcp Tl, hcp Y (ferromagnetic in r²SCAN+rVV10, unlike the real metal; the moments lower that metal by about 40 meV per Y atom), hcp Hf and trigonal Te.", "No moments survive from a start with parallel spins.", "The band gap is direct, at the zone-boundary point k = (0, 0, 1.5). Here k is in the reciprocal axes of the conventional cell.", "In r²SCAN+rVV10, a gap as narrow as this crystal's is often half the real one, or less."], "on_the_method": {"known_error": "On compounds with a large volume per atom in our tests, it missed measured formation enthalpies by 0.06 eV per atom and volumes by 1.7% on average. Its competing phases and elements may have used any of our builds. Put on one zero, their energies agreed within 0.13 meV per atom in nine of ten, but about one magnetic run in fifty ended in another state."}}, "run_times": {"relaxation_and_ground_state": ["The learned potential PET-MAD, first guess at the structure, which DFT may not use (15 atoms): 11 s on 4 vCPUs (Intel Xeon).", "Our DFT code, r²SCAN+rVV10 single point, 2 runs (15 atoms, 25 k-points): 22 s and 29 s (spin-polarised) on 4 vCPUs (Intel Xeon).", "Our DFT code, r²SCAN+rVV10 relaxation, 2 runs (15 atoms): 7 s (108 k-points, 2 steps) and 14 s (25 k-points, 6 steps) on 16 vCPUs (Intel Xeon).", "Our DFT code, r²SCAN+rVV10 single point with band energies, 2 runs (15 atoms, 4×4×4 k-mesh): 11 s (bands at 11 k-points) and 17 s (bands at 50 k-points) on 16 vCPUs (Intel Xeon).", "Our DFT code, r²SCAN+rVV10+SOC single point with band energies, 2 runs (15 atoms, 25 k-points): 20 s (bands at 9 k-points) and 22 s (with a search for the band edges over many further k-points) on 16 vCPUs (Intel Xeon).", "Together these used 28 vCPU-minutes."]}}